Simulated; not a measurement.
{"material": "α-FeSi₂ on AlN(0001)", "family": "contacts to nitride semiconductors", "design": {"semiconductor": "AlN", "face": "(0001)", "contact": "alpha-FeSi2"}, "name": "α-FeSi₂ on AlN(0001)", "semiconductor": "AlN", "semiconductor_face": "(0001)", "contact": "alpha-FeSi2", "contact_structure": "tetragonal", "contact_space_group": "P4/mmm", "spin": "none, so any magnetic order is left out", "terminating_element": null, "segregated_element": null, "method": "Periodic cells of alternating semiconductor and contact, each with two interfaces and its own orientation of the contact, which takes the strain. The learned potential PET-MAD chose each cell's endings and arrangement. Our DFT code then relaxed all but the semiconductor's middle in r²SCAN (PAW, 480 eV). A barrier joins r²SCAN's Fermi level to the bulk's HSE06 band edges through the electrostatic potential in that middle, with spin–orbit coupling in the valence edge. It is the named face's, and the interface energy is the mean of that face's and the opposite one's. The interface energy is against the bulk semiconductor and the strained contact, whose strain energy is the learned potential's, at the chemical potentials given, which are in the middle of any range that is left free, and against the pure element for any added atoms. That with no reservoir has each cell at the potentials that favour it least, of those that the two crystals allow. A relaxation has settled once its forces are under 0.12 eV/Å and the next step promises under 0.03 eV, or once they are under 0.35 eV/Å and two steps have gained under 0.03 eV.", "check_against_measurements": {"summary": "This method failed its comparison with measurements on such contacts. Against published electron barriers of 13 contacts on GaN and AlN, it was 1.16 eV off (root mean square), though studies of n-type and p-type layers differ by more than that among themselves. Within one study, the difference between two contacts was 1.00 eV off, which is worse than the 0.42 eV of predicting none. AlGaN₂, BN, most compounds and interface energies are unchecked. That comparison came before the search was made to favour stoichiometric faces, and a rerun of most of its cases was still worse than predicting none. The calculated gaps of GaN and AlN are 3.15 and 5.61 eV, against a measured 3.43 (Liu et al., MRS Proceedings) and 6.02 (Physical Review B 82, 075208, 2010). So these values are this method's, and aren't known to be a real contact's.", "properties": {}}, "notes": ["on this polar face the barrier is rough, as the potential's slope in the semiconductor's middle is followed in a straight line to the face", "every interface is clean and at 0 K; the search lets the outer 3 to 4 Å of each crystal mix, which for a reactive metal can take up most or all of the contact, as that may be only 11 Å thick", "the search is short and can miss the lowest arrangement, and the barriers have no image lowering or band bending", "the k-mesh is shifted to leave out the zone's centre, so states at a band's very edge aren't sampled; a negative barrier means that the Fermi level lies in the band, and its size is rough", "VASP supplied the band edges' small steps from the k-mesh to the true extrema, and the spin–orbit shift", "in choosing the cells, any more or less N than a stoichiometric face has was priced at whichever end of the semiconductor's range of chemical potentials favours it least", "the search could add or remove outer atoms, so the element that meets the contact needn't be the one that usually ends this face"], "electron_barrier_eV": 2.24, "hole_barrier_eV": 3.37, "hse06_band_gap_eV": 5.61, "interface_energy_J_per_m2": 1.65, "interface_energy_with_no_reservoir_J_per_m2": 1.75, "values_are": "means over the cells", "cells_without_a_result": 0, "barrier_standard_error_eV": 0.19, "barrier_standard_error_is": "from the 0.27 eV by which such a contact's cells usually scatter", "chemical_potentials_against_the_elements_eV": {"Al": -1.63, "N": -1.63, "Fe": -0.32, "Si": -0.16}, "cells": [{"contact_face": "(001)", "contact_strains_percent": [1.3, 0.2], "area_angstrom2": 58.5, "formula": "Al63Fe26N63Si47", "electron_barrier_eV": 2.18, "hole_barrier_eV": 3.43, "interface_energy_J_per_m2": 1.69, "rough_electron_barrier_at_the_opposite_face_eV": 0.28, "k_mesh": [6, 4, 1], "largest_force_eV_per_angstrom": 0.038, "relaxation_settled": true, "thickest_mixed_layer_angstrom": 0.0, "contact_atoms": 73, "contact_atoms_over_3.6_angstrom_from_the_semiconductors": 48, "structure_from_the_learned_potential": {"lattice_angstrom": [[0.0, 5.38, 0.0], [-10.871, -2.69, 0.0], [3.297, -1.269, 37.95]], "species": ["Si", "Si", "Si", "Si", "Si", "Si", "Si", "Si", "Fe", "Fe", "Fe", "Fe", "Fe", "Fe", "Fe", "Fe", "Si", "Si", "Si", "Si", "Si", "Si", "Si", "N", "N", "N", "N", "N", "N", "N", "Al", "Al", "Al", "Al", "Al", "Al", "Al", "N", "N", "N", "N", "N", "N", "N", "Al", "Al", "Al", "Al", "Al", "Al", "Al", "N", "N", "N", "N", "N", "N", "N", "Al", "Al", "Al", "Al", "Al", "Al", "Al", "N", "N", "N", "N", "N", "N", "N", "Al", "Al", "Al", "Al", "Al", "Al", "Al", "N", "N", "N", "N", "N", "N", "N", "Al", "Al", "Al", "Al", "Al", "Al", "Al", "N", "N", "N", "N", "N", "N", "N", "Al", "Al", "Al", "Al", "Al", "Al", "Al", "N", "N", "N", "N", "N", "N", "N", "Al", "Al", "Al", "Al", "Al", "Al", "Al", "N", "N", "N", "N", "N", "N", "N", "Al", "Al", "Al", "Al", "Al", "Al", "Al", "N", "N", "N", "N", "N", "N", "N", "Al", "Al", "Al", "Al", "Al", "Al", "Al", "Fe", "Fe", "Si", "Si", "Si", "Si", "Si", "Si", "Si", "Si", "Fe", "Fe", "Fe", "Fe", "Fe", "Fe", "Fe", "Fe", "Si", "Si", "Si", "Si", "Si", "Si", "Si", "Si", "Si", "Si", "Si", "Si", "Si", "Si", "Si", "Si", "Fe", "Fe", "Fe", "Fe", "Fe", "Fe", "Fe", "Fe", "Si", "Si", "Si", "Si", "Si", "Si", "Si", "Si"], "cartesian_positions_angstrom": [[-1.351, 2.71, -14.872], [-9.516, 0.021, -14.871], [-4.086, 2.711, -14.842], [-6.783, 0.023, -14.84], [-4.11, 0.02, -14.816], [-6.759, 2.71, -14.816], [-1.379, 0.018, -14.779], [-9.491, 2.707, -14.779], [-2.747, 1.406, -13.536], [-8.121, -1.283, -13.536], [-8.124, 1.325, -13.526], [-2.747, 4.013, -13.53], [0.001, 1.409, -13.485], [-0.001, 4.004, -13.483], [-5.434, 1.366, -13.425], [-5.436, -1.324, -13.423], [-1.431, 2.704, -12.171], [-9.442, 0.013, -12.172], [-4.226, 2.716, -12.114], [-6.646, 0.028, -12.115], [-3.66, 0.028, -12.107], [-7.211, 2.72, -12.106], [-10.861, -2.673, -11.908], [-9.348, 0.0, -10.34], [-1.523, 2.69, -10.34], [-3.222, 0.006, -10.322], [-7.648, 2.697, -10.32], [-4.558, 2.695, -10.31], [-6.313, 0.007, -10.31], [-10.869, -2.682, -10.197], [-9.242, 1.782, -9.684], [-1.628, 4.472, -9.686], [-6.139, 1.781, -9.659], [-4.732, -0.909, -9.661], [-7.803, -0.907, -9.652], [-3.068, 1.781, -9.653], [-10.871, -0.856, -9.625], [-9.298, 1.792, -7.824], [-1.573, 4.482, -7.826], [-6.19, 1.788, -7.802], [-4.681, -0.902, -7.803], [-7.781, -0.901, -7.797], [-3.091, 1.789, -7.798], [-0.0, 1.806, -7.783], [-0.001, 5.376, -7.184], [-7.753, 2.686, -7.162], [-3.119, -0.004, -7.163], [-6.222, -0.003, -7.156], [-4.65, 2.687, -7.156], [-1.556, 2.695, -7.149], [-9.317, 0.005, -7.149], [-9.318, 0.002, -5.283], [-6.215, -0.001, -5.287], [-7.763, 2.688, -5.292], [-3.109, -0.002, -5.292], [-4.657, 2.689, -5.287], [-0.0, -0.004, -5.306], [-1.554, 2.692, -5.284], [-0.001, 1.79, -4.665], [-7.765, -0.898, -4.66], [-9.318, 1.795, -4.662], [-4.66, -0.898, -4.661], [-6.211, 1.792, -4.661], [-1.553, 4.485, -4.662], [-3.106, 1.792, -4.66], [0.0, 1.793, -2.781], [-7.765, -0.897, -2.781], [-9.318, 1.793, -2.781], [-4.659, -0.897, -2.781], [-6.212, 1.793, -2.781], [-1.553, 4.483, -2.781], [-3.106, 1.793, -2.781], [-9.318, 0.0, -2.193], [-6.212, 0.0, -2.193], [-7.765, 2.69, -2.193], [-3.106, 0.0, -2.193], [-4.659, 2.69, -2.193], [0.0, 0.0, -2.193], [-1.553, 2.69, -2.193], [-9.318, 0.0, -0.294], [-6.212, 0.0, -0.294], [-7.765, 2.69, -0.294], [-3.106, 0.0, -0.294], [-4.659, 2.69, -0.294], [0.0, 0.0, -0.294], [-1.553, 2.69, -0.294], [0.0, 1.793, 0.294], [-7.765, -0.897, 0.294], [-9.318, 1.793, 0.294], [-4.659, -0.897, 0.294], [-6.212, 1.793, 0.294], [-1.553, 4.483, 0.294], [-3.106, 1.793, 0.294], [0.0, 1.793, 2.193], [-7.765, -0.897, 2.193], [-9.318, 1.793, 2.193], [-4.659, -0.897, 2.193], [-6.212, 1.793, 2.193], [-1.553, 4.483, 2.193], [-3.106, 1.793, 2.193], [-9.318, 0.0, 2.781], [-6.212, 0.0, 2.781], [-7.765, 2.69, 2.781], [-3.106, 0.0, 2.781], [-4.659, 2.69, 2.781], [0.0, 0.0, 2.781], [-1.553, 2.69, 2.781], [-9.322, 0.0, 4.688], [-6.212, -0.002, 4.7], [-7.767, 2.689, 4.694], [-3.101, 0.0, 4.688], [-4.656, 2.69, 4.694], [0.0, 0.001, 4.691], [-1.553, 2.69, 4.691], [-0.003, 1.793, 5.265], [-7.775, -0.895, 5.255], [-9.324, 1.791, 5.26], [-4.649, -0.894, 5.255], [-6.212, 1.797, 5.252], [-1.55, 4.482, 5.265], [-3.1, 1.791, 5.26], [-3.104, 1.79, 7.18], [-1.548, 4.482, 7.182], [-0.004, 1.792, 7.183], [-4.642, -0.892, 7.178], [-7.78, -0.892, 7.179], [-6.211, 1.8, 7.18], [-9.317, 1.79, 7.181], [-6.211, -0.008, 7.691], [-7.774, 2.695, 7.709], [-4.648, 2.695, 7.709], [-1.554, 2.691, 7.746], [-10.869, -2.689, 7.746], [-9.338, 0.003, 7.753], [-3.085, 0.004, 7.752], [-6.211, -0.017, 9.605], [-4.649, 2.691, 9.639], [-7.771, 2.691, 9.639], [-1.569, 2.682, 9.661], [-10.853, 2.682, 9.662], [-3.069, 0.001, 9.7], [-9.354, 0.002, 9.704], [-6.21, 1.744, 10.1], [-7.775, -0.862, 10.202], [-4.648, -0.862, 10.202], [-9.327, 1.795, 10.26], [-3.095, 1.793, 10.261], [-0.055, 1.76, 10.283], [-1.5, 4.45, 10.283], [-4.833, 2.768, 11.768], [-7.588, 2.767, 11.77], [-0.708, 1.469, 12.803], [-0.839, 4.16, 12.803], [-6.212, -1.223, 12.945], [-6.211, 1.382, 12.951], [-3.481, 1.468, 12.95], [-8.935, 1.465, 12.956], [-3.54, 4.133, 12.963], [-8.881, -1.248, 12.968], [-10.282, 0.119, 14.288], [-2.138, 0.118, 14.288], [-2.09, 2.803, 14.385], [-10.33, 2.803, 14.386], [-4.837, 2.79, 14.4], [-7.585, 2.79, 14.403], [-4.852, 0.104, 14.446], [-7.569, 0.104, 14.451], [-0.774, 1.46, 15.689], [-0.773, 4.15, 15.69], [-3.472, 4.138, 15.702], [-8.948, -1.24, 15.705], [-3.476, 1.463, 15.708], [-8.943, 1.463, 15.712], [-6.209, -1.262, 15.732], [-6.208, 1.475, 15.74], [-6.211, -1.248, 18.054], [-8.939, -1.244, 18.041], [-0.773, 1.446, 18.031], [-3.486, 1.445, 18.038], [-6.21, 1.447, 18.056], [-8.941, 1.445, 18.043], [-0.776, 4.136, 18.03], [-3.488, 4.136, 18.037], [-7.574, 0.103, 19.413], [-10.292, 0.103, 19.42], [-2.131, 2.791, 19.404], [-4.847, 2.788, 19.426], [-7.574, 2.787, 19.422], [-10.294, 2.789, 19.413], [-2.133, 0.101, 19.412], [-4.847, 0.102, 19.416], [-6.212, -1.241, 20.771], [-8.933, -1.243, 20.771], [-0.787, 1.448, 20.78], [-3.482, 1.448, 20.793], [-6.212, 1.445, 20.811], [-8.932, 1.446, 20.811], [-0.785, 4.138, 20.793], [-3.481, 4.138, 20.781]]}, "structure_relaxed_in_r2scan": {"lattice_angstrom": [[0.0, 5.38, 0.0], [-10.871, -2.69, 0.0], [3.299, -1.281, 37.981]], "species": ["Si", "Si", "Si", "Si", "Si", "Si", "Si", "Si", "Fe", "Fe", "Fe", "Fe", "Fe", "Fe", "Fe", "Fe", "Si", "Si", "Si", "Si", "Si", "Si", "Si", "N", "N", "N", "N", "N", "N", "N", "Al", "Al", "Al", "Al", "Al", "Al", "Al", "N", "N", "N", "N", "N", "N", "N", "Al", "Al", "Al", "Al", "Al", "Al", "Al", "N", "N", "N", "N", "N", "N", "N", "Al", "Al", "Al", "Al", "Al", "Al", "Al", "N", "N", "N", "N", "N", "N", "N", "Al", "Al", "Al", "Al", "Al", "Al", "Al", "N", "N", "N", "N", "N", "N", "N", "Al", "Al", "Al", "Al", "Al", "Al", "Al", "N", "N", "N", "N", "N", "N", "N", "Al", "Al", "Al", "Al", "Al", "Al", "Al", "N", "N", "N", "N", "N", "N", "N", "Al", "Al", "Al", "Al", "Al", "Al", "Al", "N", "N", "N", "N", "N", "N", "N", "Al", "Al", "Al", "Al", "Al", "Al", "Al", "N", "N", "N", "N", "N", "N", "N", "Al", "Al", "Al", "Al", "Al", "Al", "Al", "Fe", "Fe", "Si", "Si", "Si", "Si", "Si", "Si", "Si", "Si", "Fe", "Fe", "Fe", "Fe", "Fe", "Fe", "Fe", "Fe", "Si", "Si", "Si", "Si", "Si", "Si", "Si", "Si", "Si", "Si", "Si", "Si", "Si", "Si", "Si", "Si", "Fe", "Fe", "Fe", "Fe", "Fe", "Fe", "Fe", "Fe", "Si", "Si", "Si", "Si", "Si", "Si", "Si", "Si"], "cartesian_positions_angstrom": [[-1.352, 2.726, -14.849], [-9.519, 0.036, -14.849], [-4.092, 2.733, -14.836], [-6.779, 0.043, -14.836], [-4.104, 0.044, -14.824], [-6.767, 2.734, -14.824], [-1.376, 0.04, -14.79], [-9.495, 2.73, -14.79], [-2.768, 1.423, -13.502], [-8.103, -1.267, -13.504], [-8.116, 1.349, -13.517], [-2.754, 4.038, -13.518], [0.0, 1.43, -13.44], [0.0, 4.023, -13.457], [-5.448, 1.396, -13.357], [-5.423, -1.293, -13.351], [-1.449, 2.718, -12.155], [-9.422, 0.028, -12.155], [-4.193, 2.73, -12.093], [-6.679, 0.043, -12.093], [-3.735, 0.032, -12.109], [-7.135, 2.724, -12.109], [-10.871, -2.664, -11.894], [-9.344, -0.003, -10.278], [-1.527, 2.686, -10.278], [-3.231, 0.004, -10.27], [-7.64, 2.694, -10.27], [-4.552, 2.693, -10.249], [-6.32, 0.004, -10.249], [-10.871, -2.687, -10.15], [-9.233, 1.778, -9.698], [-1.638, 4.468, -9.698], [-6.131, 1.776, -9.665], [-4.74, -0.914, -9.666], [-7.807, -0.917, -9.655], [-3.064, 1.772, -9.655], [-10.871, -0.859, -9.637], [-9.295, 1.794, -7.795], [-1.575, 4.483, -7.795], [-6.185, 1.786, -7.768], [-4.686, -0.904, -7.768], [-7.783, -0.903, -7.762], [-3.088, 1.786, -7.762], [0.0, 1.806, -7.756], [-0.0, 5.375, -7.2], [-7.749, 2.684, -7.172], [-3.121, -0.006, -7.172], [-6.224, -0.005, -7.164], [-4.646, 2.685, -7.164], [-1.553, 2.695, -7.161], [-9.318, 0.006, -7.161], [-9.318, 0.003, -5.272], [-6.216, -0.002, -5.272], [-7.762, 2.687, -5.278], [-3.109, -0.003, -5.278], [-4.655, 2.688, -5.272], [-0.0, -0.004, -5.294], [-1.552, 2.692, -5.272], [-0.0, 1.79, -4.679], [-7.766, -0.898, -4.674], [-9.318, 1.795, -4.676], [-4.66, -0.898, -4.674], [-6.21, 1.792, -4.674], [-1.552, 4.485, -4.676], [-3.105, 1.791, -4.674], [0.0, 1.793, -2.781], [-7.765, -0.897, -2.781], [-9.318, 1.793, -2.781], [-4.659, -0.897, -2.781], [-6.212, 1.793, -2.781], [-1.553, 4.483, -2.781], [-3.106, 1.793, -2.781], [-9.318, 0.0, -2.193], [-6.212, 0.0, -2.193], [-7.765, 2.69, -2.193], [-3.106, 0.0, -2.193], [-4.659, 2.69, -2.193], [0.0, 0.0, -2.193], [-1.553, 2.69, -2.193], [-9.318, 0.0, -0.294], [-6.212, 0.0, -0.294], [-7.765, 2.69, -0.294], [-3.106, 0.0, -0.294], [-4.659, 2.69, -0.294], [0.0, 0.0, -0.294], [-1.553, 2.69, -0.294], [0.0, 1.793, 0.294], [-7.765, -0.897, 0.294], [-9.318, 1.793, 0.294], [-4.659, -0.897, 0.294], [-6.212, 1.793, 0.294], [-1.553, 4.483, 0.294], [-3.106, 1.793, 0.294], [0.0, 1.793, 2.193], [-7.765, -0.897, 2.193], [-9.318, 1.793, 2.193], [-4.659, -0.897, 2.193], [-6.212, 1.793, 2.193], [-1.553, 4.483, 2.193], [-3.106, 1.793, 2.193], [-9.318, 0.0, 2.781], [-6.212, 0.0, 2.781], [-7.765, 2.69, 2.781], [-3.106, 0.0, 2.781], [-4.659, 2.69, 2.781], [0.0, 0.0, 2.781], [-1.553, 2.69, 2.781], [-9.32, 0.001, 4.671], [-6.212, 0.0, 4.681], [-7.766, 2.69, 4.675], [-3.103, 0.001, 4.671], [-4.658, 2.69, 4.675], [0.001, -0.0, 4.673], [-1.554, 2.69, 4.672], [-0.002, 1.792, 5.277], [-7.773, -0.895, 5.274], [-9.32, 1.792, 5.277], [-4.651, -0.895, 5.274], [-6.212, 1.798, 5.273], [-1.55, 4.482, 5.277], [-3.103, 1.792, 5.276], [-3.106, 1.79, 7.169], [-1.546, 4.482, 7.166], [-0.006, 1.792, 7.166], [-4.644, -0.894, 7.17], [-7.779, -0.894, 7.17], [-6.212, 1.801, 7.172], [-9.317, 1.79, 7.169], [-6.212, -0.009, 7.732], [-7.775, 2.694, 7.763], [-4.648, 2.694, 7.763], [-1.554, 2.691, 7.779], [-10.869, -2.688, 7.779], [-9.341, 0.0, 7.787], [-3.082, 0.0, 7.787], [-6.212, -0.025, 9.615], [-4.65, 2.69, 9.65], [-7.773, 2.69, 9.65], [-1.565, 2.682, 9.66], [-10.858, 2.681, 9.66], [-3.056, -0.003, 9.693], [-9.367, -0.003, 9.694], [-6.211, 1.733, 10.158], [-7.788, -0.853, 10.261], [-4.635, -0.853, 10.261], [-9.339, 1.783, 10.298], [-3.084, 1.783, 10.298], [-0.06, 1.752, 10.351], [-1.493, 4.441, 10.351], [-4.793, 2.756, 11.764], [-7.63, 2.754, 11.764], [-0.733, 1.464, 12.831], [-0.82, 4.155, 12.831], [-6.211, -1.243, 12.954], [-6.212, 1.411, 12.961], [-3.468, 1.451, 12.964], [-8.954, 1.451, 12.966], [-3.517, 4.137, 12.962], [-8.905, -1.242, 12.962], [-10.261, 0.112, 14.279], [-2.162, 0.111, 14.281], [-2.091, 2.798, 14.364], [-10.332, 2.799, 14.363], [-4.842, 2.789, 14.399], [-7.582, 2.79, 14.4], [-4.867, 0.1, 14.424], [-7.558, 0.101, 14.428], [-0.777, 1.452, 15.699], [-0.775, 4.142, 15.699], [-3.476, 4.137, 15.713], [-8.949, -1.242, 15.713], [-3.478, 1.45, 15.715], [-8.947, 1.451, 15.716], [-6.212, -1.259, 15.74], [-6.212, 1.461, 15.743], [-6.212, -1.24, 18.069], [-8.938, -1.241, 18.057], [-0.773, 1.451, 18.049], [-3.487, 1.451, 18.055], [-6.211, 1.448, 18.071], [-8.94, 1.451, 18.059], [-0.775, 4.141, 18.048], [-3.49, 4.138, 18.054], [-7.574, 0.107, 19.439], [-10.289, 0.107, 19.448], [-2.131, 2.795, 19.433], [-4.85, 2.793, 19.446], [-7.574, 2.792, 19.442], [-10.294, 2.794, 19.44], [-2.135, 0.105, 19.441], [-4.851, 0.106, 19.441], [-6.214, -1.24, 20.804], [-8.933, -1.241, 20.804], [-0.784, 1.451, 20.807], [-3.483, 1.45, 20.814], [-6.215, 1.45, 20.835], [-8.932, 1.451, 20.835], [-0.785, 4.14, 20.814], [-3.484, 4.139, 20.807]]}}, {"contact_face": "(001)", "contact_strains_percent": [0.2, -3.6], "area_angstrom2": 41.8, "formula": "Al45Fe19N45Si35", "electron_barrier_eV": 2.29, "hole_barrier_eV": 3.31, "interface_energy_J_per_m2": 1.62, "rough_electron_barrier_at_the_opposite_face_eV": 0.68, "k_mesh": [6, 4, 1], "largest_force_eV_per_angstrom": 0.106, "relaxation_settled": true, "thickest_mixed_layer_angstrom": 0.0, "contact_atoms": 54, "contact_atoms_over_3.6_angstrom_from_the_semiconductors": 36, "structure_from_the_learned_potential": {"lattice_angstrom": [[0.0, 5.38, 0.0], [-7.765, -2.69, 0.0], [-3.367, 1.433, 38.067]], "species": ["Si", "Si", "Si", "Si", "Si", "Si", "Fe", "Fe", "Fe", "Fe", "Fe", "Fe", "Si", "Si", "Si", "Si", "Si", "N", "N", "N", "N", "N", "Al", "Al", "Al", "Al", "Al", "N", "N", "N", "N", "N", "Al", "Al", "Al", "Al", "Al", "N", "N", "N", "N", "N", "Al", "Al", "Al", "Al", "Al", "N", "N", "N", "N", "N", "Al", "Al", "Al", "Al", "Al", "N", "N", "N", "N", "N", "Al", "Al", "Al", "Al", "Al", "N", "N", "N", "N", "N", "Al", "Al", "Al", "Al", "Al", "N", "N", "N", "N", "N", "Al", "Al", "Al", "Al", "Al", "N", "N", "N", "N", "N", "Al", "Al", "Al", "Al", "Al", "N", "N", "N", "N", "N", "Al", "Al", "Al", "Al", "Al", "Fe", "Si", "Si", "Si", "Si", "Si", "Si", "Fe", "Fe", "Fe", "Fe", "Fe", "Fe", "Si", "Si", "Si", "Si", "Si", "Si", "Si", "Si", "Si", "Si", "Si", "Si", "Fe", "Fe", "Fe", "Fe", "Fe", "Fe", "Si", "Si", "Si", "Si", "Si", "Si"], "cartesian_positions_angstrom": [[-6.208, 0.025, -14.901], [-3.609, 0.026, -14.839], [-1.047, 2.715, -14.841], [-3.606, 2.712, -14.811], [-1.05, 0.022, -14.812], [-6.21, 2.711, -14.79], [-7.513, -1.279, -13.528], [-4.908, -1.278, -13.529], [-4.91, 1.324, -13.515], [-7.512, 1.324, -13.518], [-2.327, 1.37, -13.384], [-2.329, 4.059, -13.381], [-6.212, 0.0, -12.147], [-4.044, 2.727, -12.084], [-0.615, 0.034, -12.085], [-1.141, 2.72, -12.073], [-3.517, 0.031, -12.073], [-6.212, -0.015, -10.321], [-0.111, 0.009, -10.32], [-4.547, 2.699, -10.319], [-3.191, 0.004, -10.276], [-1.468, 2.693, -10.276], [-6.212, 1.809, -9.782], [-1.607, 4.47, -9.635], [-3.052, 1.78, -9.634], [-4.685, -0.91, -9.63], [-7.74, -0.911, -9.63], [-6.212, 1.804, -7.881], [-3.09, 1.789, -7.782], [-1.569, 4.479, -7.783], [-4.669, -0.9, -7.781], [-7.755, -0.9, -7.782], [-7.76, 2.683, -7.174], [-4.666, 2.683, -7.174], [-6.213, 0.016, -7.17], [-1.547, 2.686, -7.143], [-3.113, -0.004, -7.144], [-6.212, 0.008, -5.295], [-3.108, -0.002, -5.277], [-4.664, 2.685, -5.297], [0.004, -0.005, -5.297], [-1.552, 2.688, -5.277], [0.003, 1.791, -4.666], [-4.663, -0.899, -4.666], [-6.212, 1.794, -4.66], [-1.551, 4.483, -4.662], [-3.109, 1.793, -4.662], [0.0, 1.793, -2.781], [-4.659, -0.897, -2.781], [-6.212, 1.793, -2.781], [-1.553, 4.483, -2.781], [-3.106, 1.793, -2.781], [-6.212, 0.0, -2.193], [-3.106, 0.0, -2.193], [-4.659, 2.69, -2.193], [0.0, 0.0, -2.193], [-1.553, 2.69, -2.193], [-6.212, 0.0, -0.294], [-3.106, 0.0, -0.294], [-4.659, 2.69, -0.294], [0.0, 0.0, -0.294], [-1.553, 2.69, -0.294], [0.0, 1.793, 0.294], [-4.659, -0.897, 0.294], [-6.212, 1.793, 0.294], [-1.553, 4.483, 0.294], [-3.106, 1.793, 0.294], [0.0, 1.793, 2.193], [-4.659, -0.897, 2.193], [-6.212, 1.793, 2.193], [-1.553, 4.483, 2.193], [-3.106, 1.793, 2.193], [-6.212, 0.0, 2.781], [-3.106, 0.0, 2.781], [-4.659, 2.69, 2.781], [0.0, 0.0, 2.781], [-1.553, 2.69, 2.781], [-6.21, -0.002, 4.688], [-3.106, 0.003, 4.695], [-4.657, 2.69, 4.692], [-0.001, -0.001, 4.688], [-1.555, 2.69, 4.692], [0.0, 1.793, 5.256], [-4.659, -0.897, 5.26], [-6.212, 1.792, 5.256], [-1.553, 4.483, 5.26], [-3.106, 1.796, 5.268], [-7.762, -0.897, 7.167], [-6.212, 1.793, 7.167], [-1.554, 4.484, 7.181], [-4.656, -0.897, 7.182], [-3.105, 1.798, 7.202], [-6.215, 0.003, 7.73], [-3.105, -0.001, 7.727], [-7.761, -2.687, 7.729], [-1.536, 2.691, 7.738], [-4.674, 2.691, 7.739], [-6.217, -0.007, 9.643], [-7.759, 2.683, 9.642], [-3.105, -0.002, 9.66], [-1.518, 2.688, 9.676], [-4.693, 2.689, 9.679], [-3.105, 1.841, 10.183], [-4.697, -0.903, 10.222], [-1.513, 4.474, 10.223], [-6.251, 1.758, 10.266], [-7.727, -0.933, 10.268], [-3.104, 0.095, 11.755], [-7.029, -1.211, 12.805], [-6.943, 1.477, 12.805], [-1.789, 4.157, 12.94], [-4.417, -1.222, 12.943], [-1.821, 1.462, 12.954], [-4.386, 1.461, 12.957], [-5.696, 2.821, 14.317], [-0.51, 2.82, 14.319], [-3.103, 0.117, 14.397], [-0.477, 0.124, 14.413], [-5.73, 0.124, 14.413], [-3.102, 2.816, 14.469], [-4.408, 1.465, 15.749], [-1.797, 1.463, 15.751], [-6.984, 1.472, 15.753], [-6.985, -1.218, 15.753], [-4.406, -1.21, 15.757], [-1.797, 4.17, 15.758], [-1.809, 1.46, 18.095], [-4.405, 1.46, 18.093], [-6.988, 1.461, 18.097], [-1.809, 4.151, 18.098], [-4.403, -1.228, 18.097], [-6.986, -1.229, 18.096], [-3.107, 2.803, 19.486], [-5.694, 2.806, 19.502], [-0.514, 0.12, 19.489], [-3.107, 0.12, 19.497], [-5.694, 0.117, 19.495], [-0.515, 2.803, 19.497], [-1.811, 1.462, 20.908], [-4.401, 1.464, 20.902], [-6.982, 1.464, 20.89], [-1.811, 4.153, 20.86], [-4.404, -1.226, 20.888], [-6.984, -1.227, 20.904]]}, "structure_relaxed_in_r2scan": {"lattice_angstrom": [[0.0, 5.38, 0.0], [-7.765, -2.69, 0.0], [-3.36, 1.435, 38.083]], "species": ["Si", "Si", "Si", "Si", "Si", "Si", "Fe", "Fe", "Fe", "Fe", "Fe", "Fe", "Si", "Si", "Si", "Si", "Si", "N", "N", "N", "N", "N", "Al", "Al", "Al", "Al", "Al", "N", "N", "N", "N", "N", "Al", "Al", "Al", "Al", "Al", "N", "N", "N", "N", "N", "Al", "Al", "Al", "Al", "Al", "N", "N", "N", "N", "N", "Al", "Al", "Al", "Al", "Al", "N", "N", "N", "N", "N", "Al", "Al", "Al", "Al", "Al", "N", "N", "N", "N", "N", "Al", "Al", "Al", "Al", "Al", "N", "N", "N", "N", "N", "Al", "Al", "Al", "Al", "Al", "N", "N", "N", "N", "N", "Al", "Al", "Al", "Al", "Al", "N", "N", "N", "N", "N", "Al", "Al", "Al", "Al", "Al", "Fe", "Si", "Si", "Si", "Si", "Si", "Si", "Fe", "Fe", "Fe", "Fe", "Fe", "Fe", "Si", "Si", "Si", "Si", "Si", "Si", "Si", "Si", "Si", "Si", "Si", "Si", "Fe", "Fe", "Fe", "Fe", "Fe", "Fe", "Si", "Si", "Si", "Si", "Si", "Si"], "cartesian_positions_angstrom": [[-6.212, 0.034, -14.877], [-3.608, 0.038, -14.828], [-1.049, 2.726, -14.828], [-3.614, 2.723, -14.81], [-1.044, 0.033, -14.81], [-6.212, 2.723, -14.792], [-7.521, -1.269, -13.502], [-4.901, -1.268, -13.505], [-4.906, 1.336, -13.496], [-7.518, 1.336, -13.498], [-2.332, 1.384, -13.337], [-2.327, 4.074, -13.333], [-6.212, 0.005, -12.131], [-4.004, 2.733, -12.081], [-0.654, 0.04, -12.08], [-1.123, 2.728, -12.06], [-3.536, 0.04, -12.06], [-6.212, -0.018, -10.262], [-0.117, 0.008, -10.276], [-4.541, 2.699, -10.277], [-3.194, 0.001, -10.226], [-1.465, 2.69, -10.226], [-6.212, 1.813, -9.82], [-1.613, 4.465, -9.643], [-3.046, 1.776, -9.643], [-4.687, -0.914, -9.634], [-7.736, -0.914, -9.634], [-6.212, 1.806, -7.856], [-3.088, 1.788, -7.756], [-1.571, 4.477, -7.756], [-4.669, -0.901, -7.751], [-7.755, -0.901, -7.751], [-7.758, 2.68, -7.189], [-4.665, 2.68, -7.188], [-6.212, 0.02, -7.186], [-1.545, 2.685, -7.155], [-3.113, -0.004, -7.155], [-6.212, 0.009, -5.285], [-3.107, -0.002, -5.267], [-4.663, 2.685, -5.286], [0.004, -0.005, -5.286], [-1.552, 2.688, -5.267], [0.004, 1.791, -4.681], [-4.663, -0.898, -4.681], [-6.212, 1.794, -4.674], [-1.55, 4.483, -4.675], [-3.109, 1.793, -4.675], [0.0, 1.793, -2.781], [-4.659, -0.897, -2.781], [-6.212, 1.793, -2.781], [-1.553, 4.483, -2.781], [-3.106, 1.793, -2.781], [-6.212, 0.0, -2.193], [-3.106, 0.0, -2.193], [-4.659, 2.69, -2.193], [0.0, 0.0, -2.193], [-1.553, 2.69, -2.193], [-6.212, 0.0, -0.294], [-3.106, 0.0, -0.294], [-4.659, 2.69, -0.294], [0.0, 0.0, -0.294], [-1.553, 2.69, -0.294], [0.0, 1.793, 0.294], [-4.659, -0.897, 0.294], [-6.212, 1.793, 0.294], [-1.553, 4.483, 0.294], [-3.106, 1.793, 0.294], [0.0, 1.793, 2.193], [-4.659, -0.897, 2.193], [-6.212, 1.793, 2.193], [-1.553, 4.483, 2.193], [-3.106, 1.793, 2.193], [-6.212, 0.0, 2.781], [-3.106, 0.0, 2.781], [-4.659, 2.69, 2.781], [0.0, 0.0, 2.781], [-1.553, 2.69, 2.781], [-6.21, -0.001, 4.673], [-3.106, 0.003, 4.679], [-4.657, 2.69, 4.676], [-0.002, -0.001, 4.673], [-1.555, 2.69, 4.676], [-0.0, 1.793, 5.269], [-4.658, -0.897, 5.275], [-6.212, 1.793, 5.269], [-1.554, 4.482, 5.275], [-3.106, 1.795, 5.283], [-7.764, -0.898, 7.157], [-6.213, 1.792, 7.157], [-1.556, 4.481, 7.171], [-4.656, -0.898, 7.171], [-3.106, 1.797, 7.19], [-6.215, 0.001, 7.761], [-3.106, -0.002, 7.771], [-7.762, -2.688, 7.761], [-1.536, 2.688, 7.776], [-4.676, 2.688, 7.776], [-6.218, -0.012, 9.642], [-7.759, 2.678, 9.642], [-3.107, -0.001, 9.662], [-1.515, 2.683, 9.683], [-4.698, 2.682, 9.684], [-3.106, 1.846, 10.237], [-4.703, -0.911, 10.257], [-1.511, 4.47, 10.254], [-6.256, 1.744, 10.334], [-7.721, -0.946, 10.335], [-3.104, 0.083, 11.748], [-7.02, -1.213, 12.822], [-6.95, 1.475, 12.823], [-1.794, 4.144, 12.955], [-4.416, -1.236, 12.954], [-1.821, 1.463, 12.952], [-4.385, 1.461, 12.957], [-5.686, 2.815, 14.309], [-0.522, 2.816, 14.309], [-3.104, 0.116, 14.393], [-0.482, 0.124, 14.389], [-5.725, 0.122, 14.392], [-3.104, 2.808, 14.454], [-4.408, 1.462, 15.756], [-1.798, 1.462, 15.755], [-6.986, 1.468, 15.749], [-6.986, -1.222, 15.75], [-4.408, -1.22, 15.758], [-1.798, 4.161, 15.756], [-1.805, 1.468, 18.096], [-4.401, 1.468, 18.097], [-6.986, 1.469, 18.097], [-1.806, 4.159, 18.096], [-4.4, -1.221, 18.099], [-6.984, -1.221, 18.097], [-3.102, 2.812, 19.494], [-5.69, 2.813, 19.516], [-0.514, 0.126, 19.494], [-3.103, 0.126, 19.508], [-5.692, 0.124, 19.503], [-0.514, 2.812, 19.509], [-1.808, 1.469, 20.929], [-4.397, 1.469, 20.919], [-6.982, 1.47, 20.909], [-1.808, 4.16, 20.887], [-4.399, -1.22, 20.908], [-6.984, -1.221, 20.919]]}}], "notes_on_the_results": {"notes": ["the search could add or remove atoms at the chemical potentials given, as if from a reservoir, and the interface energy includes what that gained; had the two crystals been their only source, with pure elements left over, the same cells would give 1.75 J/m², or less if those elements reacted in turn"]}, "run_times": ["structure search with the learned potential PET-MAD, 3 runs (144 to 199 atoms): 615 to 1,628 s each on 16 vCPUs (AMD EPYC, Intel Xeon).", "r²SCAN relaxation in our DFT code, 2 runs (144 to 199 atoms): 143 to 346 s each on 16 vCPUs (AMD EPYC).", "r²SCAN single point in our DFT code (199 atoms): 1,824 s on 16 vCPUs (AMD EPYC).", "r²SCAN single point in our DFT code (144 atoms): 398 s on 16 vCPUs (Intel Xeon)."]}